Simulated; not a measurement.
{"formula": "V2AuN", "space_group": "R-3m", "property": "Mössbauer parameters", "of": {"nucleus": "197Au"}, "method": {"name": "r²SCAN", "program": "dft", "known_error": "Those of linear gold(I) were 11 to 38% too small, and those of square-planar gold(III) up to 1.9 mm/s off, most of all where the measured one is near zero. These runs use the DFT code's usual PAW data, as the ground state did."}, "notes": ["The hyperfine field rests on the calculated magnetic order, leaves out its orbital and dipolar parts, which can be as large, and isn't given as a value. It has hardly been tested at this nucleus, and may be several times off.", "Spin–orbit coupling is left out, which can move the gradients at and beside Au. In our tests it moved some heavy elements' by next to nothing, and Bi's in Bi₂Se₃ by over half.", "The gradients are those of the magnetic state, whose order, uneven filling of the orbitals or slight distortion can give a site a gradient or an asymmetry that the structure's symmetry forbids.", "The line was fitted to shifts from −1.47 to +2.45 mm/s, so one outside that range may be further off.", "The remaining notes are on the crystal's structure and ground state.", "r²SCAN can give a metal moments that are too large, or that the real one lacks, and can choose the wrong order."], "structure": {"cell": {"a": 2.951, "c": 19.642}, "sites": [["V", "6c", 0, 0, 0.2192], ["Au", "3a", 0, 0, 0], ["N", "3b", 0, 0, 0.5]], "relaxed_in": "r²SCAN", "starting_structure": "a calculated one from the Alexandria database"}, "values": {"sites": {"Au": {"isomer_shift_mm_per_s": null, "quadrupole_splitting_mm_per_s": -1.92, "Vzz_1e21_V_per_m2": -18.1, "asymmetry": 0, "Vzz_axis": "along c", "contact_hyperfine_field_T": null}}}, "ground_state": {"method": "r²SCAN", "program": "dft", "energy_above_hull_meV_per_atom": 72, "magnetic_order": "antiferromagnetic"}, "notes_on_the_results": {"notes": ["The parameters are for atoms at rest. Velocities are for the γ ray of 77.3 keV. The splitting has the sign of eQVzz, for the ground level's tabulated quadrupole moment Q of +547 mb (Stone, IAEA, INDC(NDS)-0833, 2021).", "At Au the isomer shift comes out as +2.68 mm/s.", "At Au the calculation gives a contact hyperfine field of size 36.3 T.", "By Löwdin's projections in the DFT code, Au's d orbitals hold 9.63 electrons, and dxy + dx²−y² − (dxz + dyz)/2 − dz² is +0.09, with z along the axis of Vzz. These counts move charge from anions to cations, so they compare only between sites with like neighbours, and to about 0.03 electron. A positive imbalance makes Vzz more positive, but uneven p orbitals, which aren't counted, often outweigh it.", "The isomer shift is against a source in Pt, from the density at the nucleus by a straight line that is fitted to the measured shifts of 12 sites. It misses those by nearly a fifth of their range, so the shift isn't given as a value."]}, "run_times": {"this_property": ["r²SCAN single point with electric field gradients (8 atoms, 5,292 k-points, spin-polarised): 27 s on 16 vCPUs (Intel Xeon).", "r²SCAN single point with electric field gradients on a coarser k-mesh as a check (8 atoms, 1,936 k-points, spin-polarised): 50 s on 4 vCPUs (Intel Xeon).", "r²SCAN single point (8 atoms, 1,323 k-points, spin-polarised): 17 s on 16 vCPUs (AMD EPYC).", "Together these used 15 vCPU-minutes."]}}